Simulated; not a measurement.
{"formula": "ScMn2Al5", "space_group": "I4/mmm", "property": "magnetic moments under pressure", "method": {"name": "r²SCAN, from cells of slightly less and more volume with the shape and atoms relaxed, at 0 K", "program": "dft", "known_error": "In our tests of r²SCAN on three strongly magnetic metals, the net moment's fall with pressure was within 12% of the measured one in two of them, but three times too small in YFe₂, and in 29 crystals whose d ln m/d ln V was 1 or more, another meta-GGA found no magnetic order in half, and typically differed by a factor of two in the rest."}, "notes": ["The remaining notes are on the crystal's structure and ground state.", "r²SCAN can give a metal moments that are too large, or that the real one lacks, and can choose the wrong order."], "values": {"log_moment_slope_with_log_volume": 1.56, "hydrostatic_bulk_modulus_GPa": 84.9}, "structure": {"cell": {"a": 3.977, "c": 15.648}, "sites": [["Sc", "2a", 0, 0, 0], ["Mn", "4e", 0, 0, 0.2425], ["Al", "2b", 0, 0, 0.5], ["Al", "8g", 0, 0.5, 0.1369]], "relaxed_in": "r²SCAN", "starting_structure": "a calculated one from the Alexandria database"}, "ground_state": {"method": "r²SCAN", "program": "dft", "energy_above_hull_meV_per_atom": 15, "magnetic_order": "antiferromagnetic"}, "notes_on_the_results": {"notes": ["With 2% less and more volume (steps of 0.02 in ln V), and the shape and atoms relaxed, in the same magnetic order, the pressure changes by +1.76 and −1.64 GPa, which is a bulk modulus of 84.9 GPa. Each 1% of volume changes a by 0.34% and c by 0.32%.", "The integral of the spin density's size, which is 0.88 μB per atom, changes by −3.24% when squeezed and by +3.01% when stretched, so d ln m/d ln V is 1.56."]}, "run_times": {"this_property": ["r²SCAN relaxation in a fixed cell, 7 runs (16 atoms, 392 k-points, spin-polarised): from 22 s (1 step) to 39 s (4 steps) on 16 vCPUs (AMD EPYC), summing to 3.4 min."]}}